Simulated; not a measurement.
{"formula": "Mn2VO5", "space_group": "C2/c", "property": "lattice thermal conductivity", "of": {"temperature_K": 600}, "method": {"name": "the phonons' Boltzmann equation with three-phonon, four-phonon and isotope scattering but none by spins, and wave-like tunnelling between branches, on forces from r²SCAN+U", "program": "The DFT code, phono3py 4.13 and FourPhonon 1.3, with our own scripts for the force constants", "known_error": "In our test of r²SCAN near 300 K on 7 crystals with such strongly damped phonons, it was typically a factor of 1.4 from the measured value, and mostly too low. None of those was a metal or a magnet, or held hydrogen."}, "notes": ["The crystal is taken as perfectly ordered, and any mixing of its elements on one kind of site, as in a solid solution, would usually lower the conductivity, and greatly if their masses differ widely.", "The conductivity is a mean over directions, for the perfect lattice as it is at 0 K, whether or not that survives to this temperature.", "The force constants were fitted to the forces in 86 randomly displaced supercells, with Born charges found by perturbation theory with PBEsol+U, on the crystal as relaxed in that, with a U of 3.9 eV on Mn and 2.4 eV on V.", "The forces are those of the antiferromagnetic state that was calculated, at 0 K. Heat that the spins carry is left out, and so is their scattering of phonons. That scattering would lower the lattice's part, above all where the spins are disordered. In our test at 300 K, MnF₂, MnO and MnTe, and NiO and Fe₂O₃ with a U, came out at 0.7 to 1.4 times their measured conductivities, but Cr₂O₃ at 3.4 times.", "The strongest bonds set the cubic forces' share, which says little of a loosely held atom.", "The carriers' medians are weighted by the heat that each mode carries, and that of the free path needn't be the product of the other two. These medians follow whichever modes still carry the heat, so more scattering can raise them.", "Branches are counted from the lowest at each wavevector.", "The phonons' mesh has 490 wavevectors, and a listed mode's share of the heat is that of all its equivalent wavevectors together. The modes nearest Γ also stand for the longer waves that the mesh misses, so their shares, and those of the lowest frequencies, depend on the mesh. The four-phonon rates are sampled at random, so the lifetime and share of a mode that is scattered mostly that way can be far off.", "Tunnelling between branches is in the conductivity, and is left out of the shares of the heat and of the medians.", "An element's sites are numbered in the order in which the structure lists them.", "The heat capacity and the diffusivity too are the vibrations' alone.", "Wavevectors q are in the reciprocal axes of the conventional cell.", "The remaining notes are on the crystal's structure and ground state.", "In our tests on oxides, the gap in r²SCAN with a U missed measured ones by 0.5 eV on average, and was about as often too wide as too narrow.", "r²SCAN+U can choose the wrong magnetic order, or give one to a crystal that really has none."], "caution": "Some of these results are doubtful; see the notes after them.", "values": {"conductivity_W_per_m_K": 2.2, "conductivity_by_axis_W_per_m_K": {"a": 2.9, "b": 2.0, "c": 2.1}, "principal_conductivities_W_per_m_K": [1.7, 2.0, 2.9], "isotopically_pure_conductivity_W_per_m_K": 2.2, "conductivity_in_100_nm_grains_W_per_m_K": 2.0, "conductivity_by_axis_within_one_100_nm_grain_W_per_m_K": {"a": 2.7, "b": 1.8, "c": 1.9}, "frequency_below_which_heat_is_carried_in_100_nm_grains_cm-1": {"50%": 99, "90%": 370}, "percent_of_heat_by_the_lowest_three_branches_in_100_nm_grains": 51, "lattice_thermal_diffusivity_mm2_per_s": 0.71, "isochoric_heat_capacity_MJ_per_m3_K": 3.1, "heat_carriers": {"median_free_path_nm": 3.0, "median_speed_km_per_s": 3.0, "median_lifetime_ps": 1.1, "percent_of_heat_capacity_that_carries_half_the_heat": 1.5}, "frequency_below_which_heat_is_carried_cm-1": {"50%": 82, "90%": 351}, "percent_of_heat_by_frequency_cm-1": {"0 to 50": 25, "50 to 100": 32, "100 to 150": 14, "150 to 200": 9, "200 to 250": 4, "250 to 300": 3, "300 to 350": 3, "350 to 400": 3, "400 to 450": 2, "450 to 500": 1, "over 500": 5}, "percent_of_heat_by_branch": {"1": 12, "2": 28, "3": 17, "4": 3, "5": 3, "6": 3, "7 to 48": 34}, "modes_that_carry_the_most_heat": [{"branch": 2, "at": "q = (0, 1/5, 0)", "equivalent_wavevectors": 2, "frequency_cm-1": 31, "speed_km_per_s": 3.7, "lifetime_ps": 25, "percent_of_heat": 4.8}, {"branch": 2, "at": "q = (1/7, 0, −1/7)", "equivalent_wavevectors": 2, "frequency_cm-1": 29, "speed_km_per_s": 3.8, "lifetime_ps": 23, "percent_of_heat": 3.6}, {"branch": 3, "at": "q = (1/7, 0, −1/7)", "equivalent_wavevectors": 2, "frequency_cm-1": 52, "speed_km_per_s": 6.9, "lifetime_ps": 6.4, "percent_of_heat": 3.4}, {"branch": 3, "at": "q = (1/7, 1/5, −1/7)", "equivalent_wavevectors": 4, "frequency_cm-1": 75, "speed_km_per_s": 6.4, "lifetime_ps": 3.0, "percent_of_heat": 2.5}, {"branch": 3, "at": "q = (1/7, 0, 0)", "equivalent_wavevectors": 2, "frequency_cm-1": 50, "speed_km_per_s": 6.4, "lifetime_ps": 4.1, "percent_of_heat": 1.8}, {"branch": 2, "at": "q = (0, 1/5, 1/7)", "equivalent_wavevectors": 4, "frequency_cm-1": 42, "speed_km_per_s": 3.7, "lifetime_ps": 5.9, "percent_of_heat": 1.7}, {"branch": 1, "at": "q = (1/7, 0, −1/7)", "equivalent_wavevectors": 2, "frequency_cm-1": 28, "speed_km_per_s": 3.6, "lifetime_ps": 11, "percent_of_heat": 1.6}, {"branch": 3, "at": "q = (0, 1/5, 0)", "equivalent_wavevectors": 2, "frequency_cm-1": 53, "speed_km_per_s": 6.5, "lifetime_ps": 2.8, "percent_of_heat": 1.6}], "heat_capacity_weighted_anharmonic_linewidth_percent_of_frequency": 7.5, "cubic_forces_at_classical_thermal_displacements_percent_of_harmonic": 22, "four_phonon_percent_of_heat_carrying_phonons_scattering": 20, "tunnelling_percent_of_conductivity": 39}, "structure": {"cell": {"a": 7.706, "b": 8.265, "c": 7.169, "beta": 120.38}, "sites": [["Mn", "4a", 0, 0, 0], ["Mn", "4c", 0.25, 0.25, 0], ["V", "4e", 0, 0.3857, 0.25], ["O", "4e", 0, 0.9052, 0.25], ["O", "8f", 0.0181, 0.2627, 0.072], ["O", "8f", 0.2086, 0.4884, 0.8657]], "relaxed_in": "r²SCAN+U (U = 1.7 eV on Mn and 1 eV on V)", "starting_structure": "a calculated one from the Alexandria database"}, "ground_state": {"method": "r²SCAN+U", "program": "dft", "energy_above_hull_meV_per_atom": 35, "magnetic_order": "antiferromagnetic"}, "notes_on_the_results": {"notes": ["The direction of the lowest principal value lies 5° from the normal to a and b.", "The conductivity would be 17% higher without four-phonon scattering, and unchanged in the relaxation-time approximation.", "Our own correction for the longest sound waves, which phono3py's mesh samples poorly, gives 8% of the conductivity.", "The grains' walls are taken to scatter every phonon. The conductivity in grains includes 0.86 W/(m K) of tunnelling, which was calculated again with the walls' scattering added to the modes' widths. The values by axis within one grain include tunnelling.", "Tunnelling isn't calculated again for the mean values without four-phonon scattering and with one isotope of each element, but is held at 0.86 W/(m K).", "By the fitted force constants, the lowest optical mode at Γ is 81 cm⁻¹, with 92% of its kinetic energy on O (44% on O2 and 41% on O3); and the lowest mode of the waves that double the cell, at q = (1/2, 1/2, 1/2), is 65 cm⁻¹, with 58% of its kinetic energy on Mn (52% on Mn2), 29% on O (16% on O2) and 14% on V. A mode can be low because its atoms are heavy, so these shares needn't show which atom is held most loosely.", "At 600 K its phonons are strongly damped. Heat then also shifts their frequencies, which is left out, and can change the value by a third or more.", "A separate calculation of its harmonic spectrum, by frozen waves, found no imaginary mode at its own wavevectors."]}, "run_times": {"this_property": ["Drawing of randomly displaced supercells: 2 s on 4 vCPUs (AMD EPYC).", "r²SCAN+U single point, 90 runs (spin-polarised): from 15 s (48 atoms, 9 k-points) to 2.0 min (80 atoms, 16 k-points) on 16 vCPUs, summing to 62 min.", "PBEsol+U single point, 4 runs (16 atoms, spin-polarised): from 9 s (32 k-points, light settings) to 35 s (45 k-points) on 4 vCPUs, summing to 72 s.", "PBEsol+U single point (16 atoms, 180 k-points, spin-polarised): 27 s on 16 vCPUs (Intel Xeon).", "PBEsol+U search for the lowest filling of the orbitals, 2 runs (16 atoms, 18 k-points, spin-polarised, light settings): 7 to 12 s each on 4 vCPUs.", "PBEsol+U relaxation (16 atoms, 45 k-points, spin-polarised, 6 steps): 15 s on 16 vCPUs (AMD EPYC).", "PBEsol+U single point with band energies, 3 runs (16 atoms, 180 k-points, spin-polarised): from 14 s (bands at 67 k-points) to 38 s (bands at 30 k-points) on 16 vCPUs, summing to 85 s.", "PBEsol+U DFPT permittivity and Born charges with their ground state (16 atoms, 128 k-points, further k-points of its own for the field's response, spin-polarised): 1.8 min on 16 vCPUs (AMD EPYC).", "phono3py and FourPhonon, phonon Boltzmann transport with three-phonon scattering and randomly sampled four-phonon processes, after a fit of force constants to given forces (16 atoms, 490 three-phonon q-points): 7.9 min on 16 vCPUs (Intel Xeon).", "Together these used 20 vCPU-hours."]}}